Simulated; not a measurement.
{"formula": "SbOF", "space_group": "Pbca", "property": "spin–orbit splittings at the band edges", "method": {"name": "r²SCAN with spin–orbit coupling", "program": "dft", "known_error": "In our tests on 11 semiconductors with no atom heavier than tellurium, r²SCAN's split-off energies were typically 5% under the measured ones (in Carrier and Wei, arXiv:cond-mat/0403409), while its gaps are usually too narrow, and its spin splittings have had only one test against measurement (Sakano et al., arXiv:1205.3005)."}, "notes": ["The bands, and so the gap, were made self-consistent with spin–orbit coupling, with no atom moved.", "The crystal has an inversion, which with time reversal keeps every level twofold, so no band's spins are split.", "The remaining notes are on the crystal's structure and ground state.", "The gap in r²SCAN+rVV10 is typically 20 to 30% too narrow, by our tests."], "structure": {"cell": {"a": 5.447, "b": 12.181, "c": 11.657}, "sites": [["Sb", "8c", 0.1826, 0.2104, 0.1452], ["Sb", "8c", 0.2215, 0.5079, 0.3871], ["O", "8c", 0.0702, 0.0858, 0.0463], ["O", "8c", 0.1276, 0.6247, 0.2631], ["F", "8c", -0.0037, 0.6911, 0.0535], ["F", "8c", -0.0009, 0.091, 0.8031]], "relaxed_in": "r²SCAN+rVV10", "starting_structure": "a calculated one from the Materials Project"}, "values": {"r²SCAN_gap_without_the_coupling_eV": 3.66, "r²SCAN_gap_with_the_coupling_eV": 3.64, "valence_top_at": "Γ", "conduction_bottom_at": "Γ", "valence_spin_splitting_meV": 0, "valence_spin_splitting_coefficient_α_eV_Å": 0, "conduction_spin_splitting_meV": 0, "conduction_spin_splitting_coefficient_α_eV_Å": 0}, "ground_state": {"method": "r²SCAN+rVV10", "program": "dft", "energy_above_hull_meV_per_atom": 0, "magnetic_order": "none"}, "notes_on_the_results": {"notes": ["Without the coupling, neither edge is a threefold level that lies clear of the other bands, so no split-off energy is given."]}, "run_times": {"this_property": ["r²SCAN single point (48 atoms, 12 k-points): 38 s on 4 vCPUs (AMD EPYC).", "r²SCAN single point (48 atoms, 60 k-points): 18 s on 16 vCPUs (AMD EPYC).", "r²SCAN single point with band energies, 2 runs (48 atoms, 12 k-points): 12 s (bands at 4 k-points) and 33 s (bands at 50 k-points) on 16 vCPUs (AMD EPYC).", "r²SCAN+SOC single point with band energies (48 atoms, 12 k-points, with a search for the band edges over many further k-points): 50 s on 16 vCPUs (AMD EPYC).", "Together these used 33 vCPU-minutes."]}}